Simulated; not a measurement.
{"formula": "Pt2ZnSi2", "space_group": "C2/m", "property": "optical response and colour of a metal", "method": {"name": "r²SCAN", "program": "dft", "known_error": "In our tests on 21 metals, its reflectance near 633 nm missed the measured one by 4 percentage points in the median, but by 19 to 28 in copper, TiN and AuAl₂, and in an earlier test by 38 in VN."}, "notes": ["The spectrum is that of independent particles, without local fields or spin–orbit coupling. The free electrons' damping isn't calculated, but taken as 0.1 eV. The transitions between bands are smeared by 0.1 eV, and their lifetimes, which would smooth peaks and dips, are left out.", "A reflectance is a flat surface's at normal incidence, and the colour is that of its mirror reflection in daylight. They and ε are means over polarisations. The film is free-standing and has that mean ε, and the sunlight is AM1.5G. The sphere is far smaller than the wavelength, and a value for a range is a mean over photon energy.", "The lowest plasmon is taken as the first energy at which ε₁ rises through zero with an ε₂ under 2, or under 5 if that zero is sharp. The strongest peak of energy loss can lie far higher. Over 8 eV ε₁ often grazes zero, so the plasmon can be many eV wide, and another zero could have counted. Its energy hasn't been tested against measurement."], "values": {"unscreened_plasma_energy_of_free_electrons_eV": 4.43, "least_unscreened_plasma_energy_over_polarisations_eV": 4.04, "polarisation_of_plasmon_and_onset": "in the direction in which the crystal conducts best", "lowest_plasmon_eV": 18.21, "interband_onset_eV": null, "reflectance_percent": {"450 nm": 46, "550 nm": 50, "633 nm": 48, "650 nm": 48}, "permittivity_at_633_nm": {"ε1": 12, "ε2": 20}, "interband_ε2": {"0.5 eV": 8.9, "0.75 eV": 9.6, "1 eV": 13, "1.25 eV": 12, "1.5 eV": 12, "2 eV": 20, "3 eV": 15, "5 eV": 9.4}, "colour_CIELAB": {"L*": 76, "a*": -3, "b*": 3, "C*": 5}, "sunlight_absorbed_by_an_opaque_piece_percent": 52, "daylight_through_a_10_nm_film_percent": 21, "width_of_hyperbolic_range_eV": 0.0, "absorption_of_a_small_sphere_in_water_um2_per_um3": {"400 to 700 nm": 11, "700 to 1350 nm": 5.8}, "mean_interband_ε2_from_800_to_2500_nm": 11}, "structure": {"cell": {"a": 5.482, "b": 6.839, "c": 4.506, "beta": 108.14}, "sites": [["Pt", "4g", 0, 0.205, 0], ["Zn", "2c", 0, 0, 0.5], ["Si", "4i", 0.386, 0, 0.2263]], "relaxed_in": "r²SCAN", "starting_structure": "a calculated one from the Alexandria database"}, "ground_state": {"method": "r²SCAN", "program": "dft", "energy_above_hull_meV_per_atom": 51, "magnetic_order": "none"}, "notes_on_the_results": {"notes": ["The free electrons' plasma energy is 4.43 eV (4.8 at 48° from a, 4.5 along b and 4.0 at 30° from c). The plasmon is given for light polarised in the direction in which the crystal conducts best. That polarisation's ε₁ first rises through zero at 1.02 eV, but with an ε₂ of 8.8 that is too damped to count as a plasmon. The lowest zero that is sharp, or has little loss, is the plasmon at 18.21 eV.", "Up to 8 eV, the mean ε₂ of the transitions between bands has a local peak of 21 at 2.3 eV. For light polarised in the direction in which the crystal conducts best, the ε₂ of the transitions between bands is already over 1 at 0.3 eV, the lowest energy that is looked at, so no onset is given. A clear window, in which it stays under 1 just above the plasmon, is looked for only where the plasmon lies under 5 eV.", "At 633 nm, depending on the polarisation, the reflectance runs from 43 to 52%, a contrast of 9 points.", "Between 0.5 and 5 eV, a small sphere of it in water absorbs with its most prominent peak at 0.90 eV, where its cross-section for each volume is 7.2 μm² per μm³ and ε is 1.2 + 7.9i for the polarisation that absorbs most. By 5 eV that cross-section has risen further, to 56. The sphere's plasmon needs ε₁ near −3.5 and a small ε₂.", "From 3.11 eV to 4.34 eV, ε₁ is negative for one polarisation and positive for another, and that is the widest of several such stretches. But to count as hyperbolic it has to be larger in size than ε₂ in both, and no such range is 0.05 eV wide. Within that stretch it comes nearest at 4.08 eV, where ε is −0.91 + 11i at 43° from c and 1.9 + 16i at 24° from a."]}, "run_times": {"this_property": ["r²SCAN single point with independent-particle optics (5 atoms, 768 k-points, 65 bands, k·p interpolation between the k-points): 83 s on 4 vCPUs (AMD EPYC)."]}}